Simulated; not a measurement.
{"formula": "Na2Se", "space_group": "Fm-3m", "property": "a U for most anions' p and metals' d shells, and the gap", "method": {"name": "ACBN0, starting from the crystal as relaxed in r²SCAN+rVV10", "program": "Octopus 16.4; Quantum ESPRESSO 7.5", "run_in": "PBEsol+U by ACBN0", "as_run": ["Octopus calculated a U, less its J, for each shell below, from its own orbitals and occupations by ACBN0, self-consistently in PBEsol, without spin or spin–orbit coupling and with no atom moved."], "by_quantity": ["band gap: PBEsol with ACBN0's U's"], "in_general": "ACBN0 gives most anions' p shells and most metals' filled or filling d shells a U, from their Hartree–Fock energy, self-consistently in PBEsol without spin–orbit coupling. Its orbitals aren't orthogonalised, which can change gaps by 1 eV. A magnet starts from its ground state's order, and its orbitals' states aren't searched. On 67 crystals, four magnetic, our tests missed measured gaps by 0.5 eV on average, and by up to 2.4. Octopus calculates the U's and the bands, and Quantum ESPRESSO checks the gap with the same U's. Our own scripts read the gaps from them."}, "notes": ["Octopus calculated a U, less its J, for each shell below, from its own orbitals and occupations by ACBN0, self-consistently in PBEsol, without spin or spin–orbit coupling and with no atom moved.", "Hubbard U: Se 4p 5.70 eV. No other shell gets one. A state counts towards a U by its share on that shell, so the U is smaller, often by half, where the shell's band mixes with another.", "The band edges were sought on the k-mesh, and at the ground state's own edges and nearest valleys."], "structure": {"cell": {"a": 6.751}, "sites": [["Na", "8c", 0.25, 0.25, 0.25], ["Se", "4a", 0, 0, 0]], "relaxed_in": "r²SCAN+rVV10", "starting_structure": "a measured one from the Crystallography Open Database"}, "values": {"band_gap_by_ACBN0_in_eV": 4.19, "mean_U_of_the_most_electronegative_anion's_p_shell_by_ACBN0_in_eV": 5.7}, "notes_on_the_results": {"notes": ["Band gap: those U's give 4.19 eV (Quantum ESPRESSO, which checks it, gives 4.17 eV). It is direct. In plain PBEsol, on the same structure, the gap is 2.02 eV."]}, "run_times": {"this_calculation": ["Octopus, PBEsol ACBN0 self-consistent DFT+U ground state with a second run without U (3 atoms, 4×4×4 k-mesh, 28×28×28 real-space grid): 1.9 min on 16 vCPUs (AMD EPYC)."]}}